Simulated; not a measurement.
{"formula": "Rb5KH6", "space_group": "C2/m", "property": "Bader charges", "method": {"name": "r²SCAN+rVV10, with Bader's analysis of the density", "program": "our DFT code", "known_error": "In our tests on over 100 crystals, our DFT code's and VASP's mean charges of an element differed by 0.01 e in the median, and by about 0.3 e at most, in perchlorates, where our DFT code's match a calculation with all the electrons."}, "notes": ["A Bader charge is not an oxidation state: in a salt it's usually smaller, and in an alloy it also counts how the atoms share the space.", "Our own script averages the atoms' charges, and gives any maximum of the density on a bond between two like atoms of a non-metal or metalloid to those atoms.", "The remaining notes are on the crystal's structure and ground state.", "The gap in r²SCAN+rVV10 is typically 20 to 30% too narrow, by our tests."], "values": {"mean_charges_e": {"Rb": 0.77, "K": 0.79, "H": -0.77}, "mean_basin_volumes_Å3": {"Rb": 31.6, "K": 24.8, "H": 20.8}}, "structure": {"cell": {"a": 7.22, "b": 12.505, "c": 7.216, "beta": 109.48}, "sites": [["Rb", "2a", 0, 0, 0], ["Rb", "4g", 0, 0.3335, 0], ["Rb", "4h", 0, 0.1668, 0.5], ["K", "2d", 0, 0.5, 0.5], ["H", "4i", 0.2571, 0, 0.7442], ["H", "8j", 0.2444, 0.3377, 0.7461]], "relaxed_in": "r²SCAN+rVV10", "starting_structure": "a calculated one from the Alexandria database"}, "ground_state": {"method": "r²SCAN+rVV10", "program": "our DFT code", "energy_above_hull_meV_per_atom": 3, "magnetic_order": "none"}, "run_times": {"this_property": ["Our DFT code, r²SCAN+rVV10 single point with Bader charges (12 atoms, 5×5×5 k-mesh): 6 s on 16 vCPUs (AMD EPYC)."]}}